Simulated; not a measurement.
{"material": "amorphous SiO₂/largely crystalline HfO₂ with an oxide layer of 50% In and 50% Li, at 3.6×10¹⁴ cations/cm²", "family": "thinner and thicker dipole layers between amorphous silica and largely crystalline hafnia", "design": {"dopant": "Li", "codopant": "In", "share": 50, "cations": 4}, "added_cations_1e14_per_cm2": {"In": 1.81, "Li": 1.81}, "method": "Learned potentials made this structure. NEP89 quenched the two films, and PET-MAD relaxed them, and then, with every mass set to 25 u, melted the middle of the stack at 5000 K, held it at 3200 K for 4.5 ps, cooled it to 1400 K in 9 ps and then to 100 K, and relaxed it. r²SCAN at 500 eV (PAW, Γ point, dipole correction) then relaxed it for up to 12 steps, towards 0.12 eV/Å. Atoms tagged 0 stayed where the potentials put them, and those tagged 2 moved as one body. The undoped stacks' and crystalline oxides' values were calculated beforehand in the DFT code, with the same PAW files. A threshold shift is the vacuum step of a blank, which is the same stack with a layer of HfO₂, less this stack's. The blank's layer has as many cations as this one. What HSE06 adds to the blank is taken from a blank with eight. No cell was tested for whether bonds still join the silica to the hafnia.", "check_against_measurements": "At this dose the method failed its check. With La, Al and Y, mean shifts from the blank were 0.165 V off, where predicting no shift gives 0.166, though the three came out in the measured order. From the stack with no layer, which wasn't the check's zero, they were 0.05 V off. The measured values were interpolated or scaled from other doses, and the other elements and quantities are unchecked at this one. No measured shift was compared for In. No measured shift was compared for Li.", "limits": "There is no silicon channel, gate metal or fixed charge, and the layer was put at the interface by hand. The potentials have no explicit long-range electrostatics. PET-MAD's energies favour large dipoles more than r²SCAN's do, so it probably exaggerates differences between layers. The slab's free faces can set its gap. The melt's height is fixed by an assumed volume for each oxide, which the added thickness mostly repeats.", "note": "This is one small glass. Its step scatters from glass to glass by 0.6 to 1.2 V, depending on the layer, so only the mean of many is a prediction. A state's shares are as the DFT code divides it among the atoms, and another division would give other shares.", "zero_of_the_shifts": "The blank only adds HfO₂ to HfO₂, which should shift nothing, yet its vacuum step lies 0.21 ± 0.05 V from that of the stack with no layer, for an unknown cause. So the zero of these shifts is unsure by about that much, and those from the blank were mostly more negative than the measured ones.", "threshold_shift_of_all_cells_V": {"mean": -0.477, "standard_error": 0.083, "cells": 128, "mean_from_the_stack_with_no_layer": -0.264}, "r2SCAN": {"vacuum_step_hafnia_less_silica_eV": -1.504, "slab_gap_eV": 3.368, "highest_filled_state_shares": {"Si": 0.0, "O": 0.94, "Hf": 0.04, "In": 0.01, "Li": 0.0}, "lowest_empty_state_shares": {"Si": 0.03, "O": 0.5, "Hf": 0.1, "In": 0.37, "Li": 0.01}, "threshold_shift_V": -0.097, "largest_force_left_eV_per_angstrom": 0.424, "dopants": {"In": {"effective_coordination_number": 4.43, "oxygen_bond_angstrom": 2.118, "share_of_its_oxygens_on_Si": 0.5, "share_of_its_oxygens_on_Hf": 0.6}, "Li": {"effective_coordination_number": 3.48, "oxygen_bond_angstrom": 1.956, "share_of_its_oxygens_on_Si": 0.57, "share_of_its_oxygens_on_Hf": 0.57}}, "Si_O_Si_bridges": 43, "oxygens_on_one_Si": 10, "O_O_bonds": 0}, "structure_from_the_learned_potentials": {"cell_angstrom": [10.5, 10.5, 27.0], "elements": "Si Si O O Si O O Si O Si Si Si O O O O Si Si O O O O Si O O O O O Si O Si O O O O O Si O Si O Si O O O O O O O O O Si O Si Si Si Si O Si O O O O O Si Si O O O O O O Si O O O O O O Hf O O O O O Hf O O Hf O Hf O O Hf O O O Hf Hf O Hf Hf O O Hf O O O O Hf Hf O Hf Hf Hf O O O O Hf O O O O O O O Hf O Hf Hf O O Hf O O O O Hf Hf Hf O Hf O O In In O Li Li O O O", "tags": "10011110111001011101001010100101101010011100011111101000111000010011101011221221211222222111112112122221121222212121111222111111212221212121112211111111", "positions_angstrom": [[8.596, 2.988, 14.613], [10.06, 7.42, 6.295], [2.42, 7.739, 7.434], [3.758, 8.064, 9.741], [10.184, 9.106, 13.812], [0.669, 3.486, 9.421], [6.246, 5.507, 10.261], [6.4, 3.985, 6.842], [5.601, 10.304, 10.605], [2.412, 1.464, 12.086], [8.405, 2.309, 11.539], [7.18, 6.887, 5.989], [9.618, 8.591, 7.347], [4.036, 1.259, 12.158], [2.889, 2.609, 8.358], [0.651, 9.328, 9.678], [0.678, 3.543, 11.033], [7.513, 4.658, 9.639], [6.654, 5.325, 5.899], [0.404, 5.07, 11.438], [2.307, 5.9, 5.638], [6.117, 7.909, 5.258], [4.941, 5.068, 11.125], [0.992, 3.598, 6.832], [4.08, 4.249, 10.028], [8.722, 7.001, 5.429], [9.888, 7.48, 10.982], [6.251, 1.048, 8.405], [8.091, 9.01, 7.712], [5.124, 4.25, 12.528], [3.432, 8.661, 8.284], [1.998, 0.676, 10.702], [10.075, 10.403, 14.793], [0.709, 1.144, 8.279], [7.569, 3.398, 10.676], [4.889, 4.062, 7.411], [9.541, 5.936, 11.19], [2.571, 5.163, 8.112], [4.986, 8.916, 5.883], [1.898, 7.846, 11.536], [1.542, 0.106, 9.242], [0.07, 9.601, 12.298], [0.806, 8.001, 5.391], [0.138, 6.085, 7.056], [6.625, 2.439, 6.26], [7.738, 4.371, 14.717], [7.892, 0.966, 10.802], [8.521, 5.62, 12.365], [9.99, 2.526, 11.477], [8.873, 5.486, 9.773], [3.481, 7.866, 11.311], [2.778, 10.134, 8.276], [0.514, 8.596, 11.119], [1.266, 2.675, 8.166], [3.678, 4.028, 8.478], [6.469, 0.862, 6.781], [4.112, 6.394, 11.752], [5.002, 10.402, 12.126], [8.128, 2.323, 13.179], [7.447, 4.266, 8.041], [7.717, 10.283, 6.724], [4.834, 8.659, 7.49], [3.55, 8.438, 5.197], [6.873, 0.257, 9.735], [1.484, 5.181, 6.886], [7.299, 7.582, 7.474], [2.033, 3.01, 11.736], [7.759, 9.503, 9.205], [0.864, 8.155, 14.38], [5.354, 0.035, 5.856], [4.135, 9.017, 12.237], [2.321, 7.546, 5.819], [4.948, 5.503, 15.701], [5.067, 9.761, 16.17], [3.578, 4.401, 21.752], [6.024, 7.895, 21.8], [10.224, 0.901, 17.302], [6.343, 6.143, 19.988], [7.46, 0.895, 20.268], [2.48, 6.207, 16.192], [3.622, 6.14, 19.792], [7.63, 9.738, 16.216], [10.183, 8.104, 17.519], [8.877, 9.643, 19.791], [7.461, 4.394, 20.274], [8.831, 7.895, 21.749], [3.577, 0.896, 21.743], [2.212, 7.892, 20.27], [6.019, 0.891, 21.793], [1.243, 4.452, 16.089], [6.284, 7.659, 14.464], [2.198, 2.555, 16.212], [9.01, 9.726, 17.69], [10.405, 6.096, 16.049], [8.825, 0.897, 21.744], [5.246, 2.584, 16.054], [1.246, 7.787, 16.271], [10.125, 6.143, 21.377], [7.857, 2.3, 15.981], [2.212, 4.394, 20.274], [4.877, 9.641, 21.371], [6.342, 2.645, 19.986], [1.097, 9.644, 19.99], [6.397, 4.294, 16.441], [4.969, 0.938, 18.034], [6.022, 4.39, 21.803], [7.744, 7.968, 18.159], [8.871, 2.648, 19.792], [4.874, 6.142, 21.379], [2.209, 0.895, 20.272], [3.622, 2.651, 19.793], [9.092, 6.136, 17.619], [7.463, 7.893, 20.273], [3.686, 2.598, 17.675], [1.093, 6.142, 19.983], [2.522, 0.9, 18.218], [1.842, 1.067, 13.55], [2.433, 7.954, 18.117], [9.165, 2.575, 17.695], [8.829, 4.401, 21.749], [3.625, 9.641, 19.787], [1.092, 2.644, 19.982], [7.694, 0.946, 18.161], [4.915, 7.72, 17.673], [2.435, 4.382, 18.035], [10.228, 4.236, 17.682], [1.163, 0.932, 15.428], [6.056, 0.226, 13.261], [10.124, 9.642, 21.379], [3.843, 6.017, 17.671], [0.774, 7.891, 21.799], [0.768, 0.895, 21.801], [4.874, 2.644, 21.378], [7.542, 6.245, 16.345], [0.772, 4.391, 21.8], [7.725, 4.29, 18.045], [3.581, 7.894, 21.742], [3.614, 9.708, 17.671], [10.123, 2.644, 21.376], [6.397, 8.072, 16.381], [10.146, 2.973, 15.146], [6.27, 0.848, 16.568], [6.348, 9.642, 19.98], [8.871, 6.145, 19.791], [3.867, 5.158, 13.945], [7.931, 6.458, 14.078], [8.777, 8.343, 13.819], [7.142, 9.316, 13.808], [5.587, 2.24, 13.06], [2.029, 4.546, 14.271], [2.121, 9.779, 16.18], [5.002, 4.341, 17.966]]}, "structure_after_r2SCAN": {"cell_angstrom": [10.5, 10.5, 27.0], "elements": "Si Si O O Si O O Si O Si Si Si O O O O Si Si O O O O Si O O O O O Si O Si O O O O O Si O Si O Si O O O O O O O O O Si O Si Si Si Si O Si O O O O O Si Si O O O O O O Si O O O O O O Hf O O O O O Hf O O Hf O Hf O O Hf O O O Hf Hf O Hf Hf O O Hf O O O O Hf Hf O Hf Hf Hf O O O O Hf O O O O O O O Hf O Hf Hf O O Hf O O O O Hf Hf Hf O Hf O O In In O Li Li O O O", "tags": "10011110111001011101001010100101101010011100011111101000111000010011101011221221211222222111112112122221121222212121111222111111212221212121112211111111", "positions_angstrom": [[8.213, 2.897, 14.206], [10.06, 7.42, 6.295], [2.42, 7.739, 7.434], [3.814, 8.115, 9.732], [9.843, 9.05, 13.45], [0.613, 3.483, 9.369], [6.247, 5.603, 10.307], [6.4, 3.985, 6.842], [5.834, 10.595, 10.855], [2.269, 1.415, 12.052], [8.413, 2.343, 11.307], [7.18, 6.887, 5.989], [9.618, 8.591, 7.347], [3.908, 1.318, 12.222], [2.889, 2.609, 8.358], [0.607, 9.305, 9.518], [0.712, 3.621, 10.966], [7.48, 4.712, 9.622], [6.654, 5.325, 5.899], [0.629, 5.206, 11.205], [2.307, 5.9, 5.638], [6.117, 7.909, 5.258], [4.888, 5.161, 11.104], [0.992, 3.598, 6.832], [4.095, 4.299, 10.003], [8.722, 7.001, 5.429], [9.891, 7.489, 10.864], [6.251, 1.048, 8.405], [8.091, 9.01, 7.712], [4.922, 4.384, 12.522], [3.432, 8.661, 8.284], [1.974, 0.581, 10.673], [9.774, 10.157, 14.656], [0.709, 1.144, 8.279], [7.441, 3.411, 10.589], [4.889, 4.062, 7.411], [9.676, 5.931, 11.088], [2.571, 5.163, 8.112], [4.986, 8.916, 5.883], [1.88, 8.07, 11.489], [1.52, 0.087, 9.195], [-0.167, 9.725, 12.04], [0.806, 8.001, 5.391], [0.138, 6.085, 7.056], [6.625, 2.439, 6.26], [7.248, 4.202, 14.188], [8.19, 1.053, 10.403], [8.833, 5.445, 12.348], [9.933, 2.791, 11.488], [8.881, 5.467, 9.745], [3.455, 8.006, 11.284], [2.778, 10.134, 8.276], [0.449, 8.668, 10.989], [1.266, 2.675, 8.166], [3.678, 4.028, 8.478], [6.469, 0.862, 6.781], [3.984, 6.489, 11.694], [4.956, 10.563, 12.22], [7.972, 2.068, 12.843], [7.447, 4.266, 8.041], [7.717, 10.283, 6.724], [4.834, 8.659, 7.49], [3.55, 8.438, 5.197], [6.95, 0.303, 9.706], [1.484, 5.181, 6.886], [7.299, 7.582, 7.474], [2.022, 2.954, 11.601], [7.66, 9.44, 9.202], [0.468, 7.968, 13.862], [5.354, 0.035, 5.856], [4.174, 9.137, 12.177], [2.321, 7.546, 5.819], [4.668, 5.736, 15.377], [4.636, 9.489, 15.599], [3.073, 4.278, 21.173], [5.518, 7.772, 21.22], [9.81, 0.822, 16.924], [5.838, 6.02, 19.408], [6.955, 0.772, 19.688], [2.173, 6.175, 15.53], [3.117, 6.017, 19.212], [7.172, 9.526, 15.598], [9.724, 7.989, 17.004], [8.372, 9.52, 19.211], [6.956, 4.271, 19.694], [8.326, 7.772, 21.169], [3.072, 0.773, 21.163], [1.707, 7.769, 19.69], [5.513, 0.768, 21.213], [0.815, 4.325, 15.566], [5.96, 7.551, 13.905], [1.838, 2.494, 15.722], [8.522, 9.631, 17.088], [10.056, 5.976, 15.562], [8.32, 0.774, 21.165], [4.859, 2.582, 15.351], [0.812, 7.648, 15.762], [9.62, 6.02, 20.797], [7.466, 2.114, 15.469], [1.707, 4.271, 19.694], [4.372, 9.518, 20.792], [5.837, 2.522, 19.406], [0.592, 9.521, 19.41], [5.967, 4.255, 15.909], [4.489, 0.825, 17.242], [5.517, 4.267, 21.224], [7.252, 7.856, 17.59], [8.366, 2.525, 19.212], [4.369, 6.018, 20.8], [1.703, 0.772, 19.693], [3.116, 2.528, 19.214], [8.724, 6.045, 17.11], [6.958, 7.77, 19.694], [3.307, 2.497, 17.107], [0.588, 6.019, 19.403], [2.011, 0.749, 17.551], [1.569, 0.969, 13.423], [1.966, 7.749, 17.578], [8.698, 2.487, 17.162], [8.324, 4.278, 21.17], [3.12, 9.518, 19.208], [0.586, 2.52, 19.403], [7.209, 0.782, 17.558], [4.467, 7.66, 17.303], [1.948, 4.364, 17.461], [9.747, 4.172, 17.252], [0.867, 0.737, 15.35], [5.815, 0.339, 13.551], [9.619, 9.519, 20.799], [3.38, 5.956, 17.155], [0.268, 7.768, 21.22], [0.263, 0.772, 21.222], [4.369, 2.52, 20.799], [7.251, 6.124, 15.776], [0.267, 4.268, 21.22], [7.222, 4.157, 17.493], [3.076, 7.771, 21.162], [3.268, 9.526, 17.119], [9.618, 2.521, 20.797], [5.907, 7.839, 15.876], [9.712, 2.976, 14.846], [5.824, 0.67, 15.718], [5.843, 9.519, 19.4], [8.366, 6.022, 19.212], [3.415, 5.41, 13.669], [7.622, 6.4, 13.601], [8.434, 8.327, 13.274], [6.923, 9.249, 13.654], [4.996, 2.604, 13.256], [1.687, 4.43, 13.812], [1.832, 9.516, 15.658], [4.508, 4.208, 17.394]]}, "run_times": ["melt and quench of 2 cells with the learned potential PET-MAD, 64 runs (152 atoms): 3,425 to 6,943 s each on 4 vCPUs (AMD EPYC, Intel Xeon).", "r²SCAN relaxation, 128 runs (152 atoms): 103 to 882 s each on 16 vCPUs (AMD EPYC, Intel Xeon).", "HSE06 single point, 4 runs (152 atoms): 341 to 690 s each on 16 vCPUs (AMD EPYC, Intel Xeon)."]}